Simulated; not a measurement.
{"formula": "SrCaAl2", "space_group": "Cmcm", "property": "orbital make-up of the electronic states", "method": {"name": "r²SCAN, with Löwdin's projections of the states", "program": "our DFT code", "known_error": "In our tests on 61 crystals, our DFT code and VASP agreed within 0.05 eV on a centre and 1 point on a share nine times in ten, but another choice of orbitals often changes a share by 10 to 60% of itself, and typically moves a centre by 0.1 eV, or by 0.3 for an early metal's d and 0.7 for a metal's p."}, "notes": ["Our DFT code projects the states on free atoms' orbitals, made orthogonal by Löwdin's method, and our own script averages over energy, so counts and shares are approximate.", "A shell's centre is the mean energy of the middle 80% of its filled states, over all its element's atoms, and its marks are the means around their 10% and 90% points. Its count includes its share of the bonds, so a formally empty shell has one too.", "Energies are from the Fermi level, and states are counted down to −17 eV. A shell may have gaps between its marks, so its centre is a mean and needn't be a level. Weight in a distant band can pull a mark far out, and the centre too.", "Densities of states are of both spins, and are converged to about 5%, except beside narrow peaks and in dips. Those at the Fermi level are averaged over about 0.1 eV, so beside a steep edge they take in its tail.", "The rest of the states lies in shells that aren't named, such as most elements' outer s, or in no orbital, as between the atoms. Most metals' empty p shells aren't projected on, so their neighbours' counts and shares take in part of that weight.", "The empty d shells of Sr and Ca are projected on for the shares, and not for the counts.", "The d shells of Sr and Ca are wide enough to take in part of the neighbours' states, so their weight at the Fermi level can be too high."], "structure": {"cell": {"a": 4.467, "b": 16.261, "c": 7.668}, "sites": [["Sr", "4c", 0, 0.1058, 0.25], ["Ca", "4c", 0, 0.3748, 0.25], ["Al", "8f", 0, 0.2505, 0.5831]], "relaxed_in": "r²SCAN", "starting_structure": "a calculated one from the Alexandria database"}, "values": {"filled_shells": {"Al 3p": {"electrons_per_atom": 2.9, "centre_eV": -2.11, "lower_mark_eV": -5.4, "upper_mark_eV": -0.4}}, "states_at_the_fermi_level_per_eV_per_atom": 0.41, "mean_states_per_eV_per_atom_in_ranges_from_the_fermi_level": {"−1.5 to 0 eV": 0.62, "−0.3 to 0 eV": 0.6, "0 to 0.3 eV": 0.39, "0 to 1.5 eV": 0.74}, "shares_at_the_fermi_level_percent": {"Sr 4d": 34, "Al 3p": 26, "Ca 3d": 19, "the rest": 21}, "states_at_the_fermi_level_per_eV_per_atom_of_its_element": {"Sr 4d": 0.55, "Ca 3d": 0.3, "Al 3p": 0.21}}, "ground_state": {"method": "r²SCAN", "program": "our DFT code", "energy_above_hull_meV_per_atom": 60, "magnetic_order": "none"}, "notes_on_the_results": {"notes": ["Within 1.5 eV of the Fermi level the density of states, per eV and atom and averaged over about 0.1 eV, is highest (0.95) at +0.95 eV. Within 1.5 eV of the Fermi level it is lowest (0.35) at +0.05 eV."]}, "run_times": {"this_property": ["Our DFT code, r²SCAN single point with density of states, 2 runs (8 atoms, 320 k-points, 2,025-point k-mesh for the density of states): 15 to 17 s each on 16 vCPUs (AMD EPYC).", "Of these, the runs added for the analysis of the shells (methods run: r²SCAN) used 4.5 vCPU-minutes.", "Of these, the runs added for the analysis of the Fermi level (methods run: r²SCAN) used 4.0 vCPU-minutes.", "A calculation may also rest on runs that weren't added for it."]}}